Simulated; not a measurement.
{"formula": "Sc2Ti2N3", "space_group": "C2/m", "property": "Bader charges", "method": {"name": "r²SCAN, with Bader's analysis of the density", "program": "our DFT code", "known_error": "In our tests on over 100 crystals, our DFT code's and VASP's mean charges of an element differed by 0.01 e in the median, and by about 0.3 e at most, in perchlorates, where our DFT code's match a calculation with all the electrons."}, "notes": ["A Bader charge is not an oxidation state: in a salt it's usually smaller, and in an alloy it also counts how the atoms share the space.", "Our own script averages the atoms' charges, and gives any maximum of the density on a bond between two like atoms of a non-metal or metalloid to those atoms.", "Electrons between the atoms, as in an electride, count as an atom's unless the density has a maximum there."], "values": {"mean_charges_e": {"Sc": 1.66, "Ti": 1.23, "N": -1.92}, "mean_basin_volumes_Å3": {"Sc": 9.8, "Ti": 12.7, "N": 13.0}}, "structure": {"cell": {"a": 10.532, "b": 3.128, "c": 5.279, "beta": 105.12}, "sites": [["Sc", "4i", 0.3814, 0, 0.143], ["Ti", "4i", 0.1427, 0, 0.3505], ["N", "2a", 0, 0, 0], ["N", "4i", 0.2488, 0, 0.7427]], "relaxed_in": "r²SCAN", "starting_structure": "a calculated one from the Alexandria database"}, "ground_state": {"method": "r²SCAN", "program": "our DFT code", "energy_above_hull_meV_per_atom": 41, "magnetic_order": "none"}, "run_times": {"this_property": ["Our DFT code, r²SCAN single point with Bader charges (7 atoms, 1,024 k-points): 20 s on 4 vCPUs (AMD EPYC)."]}}